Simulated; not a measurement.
{"formula": "C6H5IO", "space_group": "P2_1/c", "property": "band gap", "method": {"name": "HSE06, without phonons or spin–orbit coupling, but for the values that name the coupling", "program": "dft", "known_error": "In our tests on 150 semiconductors to which it gave 1 to 4 eV, HSE06 missed the measured gap by 0.3 eV on average, and was up to about 1 eV too narrow in ionic ones."}, "notes": ["HSE06's band edges were sought on its k-mesh, at points where the ground state's bands lie at or near their edges, and where its own levels pointed to a narrower gap. So a place that symmetry doesn't fix is usually taken from those bands, and is only rough.", "The change that spin–orbit coupling makes to the gap is from HSE06 made self-consistent with it.", "Coordinates of k are in the reciprocal axes of the conventional cell."], "values": {"band_gap_eV": 3.23, "gap_type": "indirect", "valence_top_at": "near k = (0.22, 0, 0.44)", "conduction_bottom_at": "Γ", "least_direct_gap_eV": 3.56, "least_direct_gap_at": "Γ", "band_gap_with_spin_orbit_eV": 3.23, "least_direct_gap_with_spin_orbit_eV": 3.53}, "structure": {"cell": {"a": 14.204, "b": 5.72, "c": 7.291, "beta": 100.33}, "sites": [["C", "4e", 0.1153, 0.1031, 0.365], ["C", "4e", 0.1172, 0.6143, 0.9515], ["C", "4e", 0.2005, 0.2163, 0.3517], ["C", "4e", 0.2042, 0.7208, 0.023], ["C", "4e", 0.2881, 0.1131, 0.4241], ["C", "4e", 0.2885, 0.6055, 1.0073], ["H", "4e", 0.0474, 0.1846, 0.3082], ["H", "4e", 0.0511, 0.7023, 0.9643], ["H", "4e", 0.2001, 0.1146, 0.7845], ["H", "4e", 0.2058, 0.6101, 0.5902], ["H", "4e", 0.3535, 0.2059, 0.4131], ["O", "4e", 0.4093, 0.5676, 0.3566], ["I", "4e", 0.4202, 0.7298, 0.6075]], "relaxed_in": "r²SCAN+rVV10", "starting_structure": "a measured one from the Crystallography Open Database"}, "ground_state": {"method": "r²SCAN+rVV10", "program": "dft", "energy_above_hull_meV_per_atom": 383, "band_gap_eV": 2.44, "band_gap_with_spin_orbit_eV": 2.44, "magnetic_order": "none"}, "notes_on_the_results": {"notes": ["The remaining notes are on the crystal's structure and ground state.", "Another structure of this formula, a measured one (COD 4508672) in space group P2_12_12_1, made of separate C₆H₅OI molecules, lies 172 meV per atom below the crystal."]}, "run_times": {"this_property": ["HSE06 single point with band energies (52 atoms, 18 k-points, bands at 7 k-points): 28 s on 32 vCPUs (AMD EPYC).", "HSE06 single point with band energies (52 atoms, 9 k-points, bands at 1 k-point): 18 s on 16 vCPUs (AMD EPYC).", "HSE06+SOC single point with band energies (52 atoms, 9 k-points, bands at 1 k-point): 62 s on 32 vCPUs (AMD EPYC).", "Together these used 53 vCPU-minutes."]}}